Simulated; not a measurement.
{"formula": "Ba3ScBi3", "space_group": "Cmce", "property": "band gap", "method": {"name": "HSE06, without phonons or spin–orbit coupling, but for the values that name the coupling", "program": "dft", "known_error": "In our tests on 56 compounds of Tl, Pb or Bi, HSE06 without spin–orbit coupling missed the measured gap by 0.5 eV on average, and was usually too wide."}, "notes": ["The change that spin–orbit coupling makes to the gap is from HSE06 made self-consistent with it.", "In our tests on 16 gaps under 4 eV, HSE06 with the coupling was 0.2 eV narrower than measured on average, and it can be 1 eV narrower in an ionic crystal.", "Coordinates of k are in the reciprocal axes of the conventional cell.", "The remaining notes are on the crystal's structure and ground state.", "The ground state's band edges weren't searched for again with spin–orbit coupling, so its gap with that may be too wide. The ground state's two gaps alone don't show whether spin–orbit coupling has inverted the bands."], "structure": {"cell": {"a": 21.758, "b": 7.482, "c": 14.494}, "sites": [["Ba", "8f", 0, 0.1761, 0.1554], ["Ba", "16g", 0.177, 0.186, 0.8675], ["Sc", "8d", 0.4152, 0, 0], ["Bi", "8f", 0, 0.2226, 0.3973], ["Bi", "16g", 0.1604, 0.2053, 0.6221]], "relaxed_in": "r²SCAN+rVV10", "starting_structure": "a calculated one from the Alexandria database"}, "values": {"band_gap_eV": 1.24, "gap_type": "direct", "valence_top_at": "zone-boundary point k = (1, 0, 0)", "conduction_bottom_at": "zone-boundary point k = (1, 0, 0)", "least_direct_gap_eV": 1.24, "band_gap_with_spin_orbit_eV": 0.91, "least_direct_gap_with_spin_orbit_eV": 0.91}, "ground_state": {"method": "r²SCAN+rVV10", "program": "dft", "energy_above_hull_meV_per_atom": 8, "band_gap_eV": 0.93, "band_gap_with_spin_orbit_eV": 0.63, "magnetic_order": "none"}, "notes_on_the_results": {"notes": ["The remaining notes are on the crystal's structure and ground state.", "The crystal lies 8 meV per atom above another structure of this formula, one built by analogy with a form of Ba₃ScSb₃, in space group P2_1/c."]}, "run_times": {"this_property": ["HSE06 single point with band energies, 2 runs (28 atoms): 41 s (6 k-points, bands at 4 k-points) and 75 s (12 k-points, bands at 3 k-points) on 32 vCPUs.", "HSE06+SOC single point (28 atoms, 12 k-points): 8.8 min on 32 vCPUs (Intel Xeon).", "Together these used 5.7 vCPU-hours."]}}